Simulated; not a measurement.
{"film": "amorphous In–Zn oxide (In:Zn = 1:3)", "defect": "one added O", "series": "Added O atoms in amorphous In–Zn oxide (In:Zn = 1:3), from site to site", "method": "Plane-wave PAW DFT in our DFT code, at the one k-point (¼, ¼, ¼) and at the film's own fixed lattice. r²SCAN found the structures, with the middle of a smooth cutoff at 330 eV in the searches and then at 540 eV. HSE06, DD-PBE0 and HISS are single points at those structures, at 510 eV. DD-PBE0 has 1/ε∞ = 0.252 of exact exchange, by the film's calculated ε∞, and HISS is a double range-separated hybrid. An even number of electrons was relaxed without spin, and then tested for a lower magnetic state in r²SCAN, but in the hybrids only at a peroxide's saddles with a narrow gap. \"HSE06, relaxed\" is no single point, but has each structure converged again in HSE06. At each charge DFT relaxed starting structures about the site. Where a first round of those gave a form of the wanted sort, with an even number of electrons, a learned potential proposed more. The lowest form of that sort was taken, which needn't be the lowest in the cell. Where hops were searched, it then settled, step by step, into any lower minimum that it reaches with its charge kept, either over less than 0.2 eV or, if that minimum is no hop away, by a way no higher than its lowest hop. The film wasn't annealed about it. At −2 the added O is an oxide ion like the rest, and is taken to be the one that is left over when all O are matched to the perfect film's sites by the least movement. At 0 two O are bonded, as a peroxide. The first starts lay within about 3.5 Å of the chosen O, and were followed wherever they relaxed to. The charge −1, which has one hole within 4.2 Å of the added O, was searched from their forms. A single hole counts as trapped if two atoms have at least 0.45 of its spin in r²SCAN, by Hirshfeld's moments. r²SCAN tends to spread a hole, and to distort the film too little about it. It may find none where a hybrid would, and the hybrids' single points may bind one too weakly. That, or a missed form, would make the correlation energy U too low. So a hole was also relaxed in HSE06 directly, with the metals pushed back from one O near the defect, and the spin set there. It began from r²SCAN's lowest minimum, or from the form with no hole, and r²SCAN's starts may include its result. In \"HSE06, relaxed\", levels and comparisons between sites take the lower of the two forms, unless that hole went over 4.2 Å away. Where it's over 0.1 eV the lower, those comparisons leave out the other methods' values that involve this charge, as a film's means always do. They leave out those values in every method where HSE06's hole didn't stay at the defect, and r²SCAN's lies over 0.2 eV above one that spread or went elsewhere. A formation energy has the Fermi level at the same method's conduction edge, counts O from ½O₂ at rest, and has Kumagai and Oba's correction for a charge's images. A level (q/q′) is the Fermi level at which those charges' lowest forms tie. Unless they say otherwise, levels are counted from the same method's conduction edge in the perfect cell, with its atoms at rest, so a positive one is in the band. The valence edge is that cell's highest filled level, and a level under it means that the holes would rather be in the band. Two charges' forms may lie at different places, and what is calculated from both then includes the energy of that move. The edges are from a 2×2×2 mesh through Γ. Electrons that spread over more than a quarter of the atoms are the band's, and give no value. Atoms' charges and spins, lengths and harmonic wavenumbers are r²SCAN's, the last with all but the defect's own atoms held. A free energy adds the ideal gases, those atoms' modes and an O₂'s spin states, less the chosen O's three modes for each O of the film that those atoms include or replace, and no other change in the film's vibrations or edges. To see whether the glass itself had relaxed, each of r²SCAN's forms was undone and relaxed, which can miss a gain. A form one hop away wasn't, and may include one. It's the end of a hop that was recorded, and others may end lower. In, Ga and Zn count as bonded to O, F or N within 2.65, 2.35 and 2.5 Å, and to Cl within 0.35 more. Two anions are bonded within 2.1 Å, or 2.3 with Cl. A metal's count of O leaves out an added O₂. Its bond to O is broken or made if it passes that length by 0.15 Å on both sides. Coordinates are in Å from the middle of the defect's anions, or from the O that has most of a lone hole, as are a form's distances to the chosen site and to other forms. The film's change leaves out any atom that is added or taken out, with its bonds.", "film's_making": "The film is modelled by 7 cubic, periodic and stoichiometric cells of 153 atoms, with no surface and no hydrogen of their own. A learned potential cooled each from a melt, at 30 K/ps from 1,900 to 700 K, at no pressure. Most compositions were cooled more slowly, but those like this one then tend to crystallise. 3 more of this film's cells were dropped for beginning to crystallise. r²SCAN relaxed the cells to zero pressure, though a cube keeps a shear stress of about 1 GPa, and aged them: it put a vacancy (neutral, and +2) or a proton at each O, or a hydride beside each metal atom, relaxed, undid that and relaxed again, and kept any form that was over 0.04 eV lower with no O–O or metal–metal bond. A wider search can still find lower ones. A sputtered or ALD film isn't made so, and its structure may differ.", "known_errors": "At 30 sites of ten such defects in three compositions, r²SCAN's search was repeated with up to twice the starts and other random shakes. Of their 55 forms, 51 kept their energy within 0.05 eV. The other four differed by 0.3 to 0.5 eV (20 to 35% of r²SCAN's mean gap), two each way, so a search can miss a lower form. In cells four times as large, relaxed again in r²SCAN at the lower cutoff and with no new search, 55 formation energies moved by 0.13 eV, and 39 levels by 0.12 (root mean squares; both about 9% of that gap). Those of charged added O, of two holes and of two trapped electrons moved by up to 0.5. At the same structures, 16 r²SCAN levels differed in VASP by 0.04 eV, and 47 formation energies by 0.08 (root mean squares; 3 and 6% of that gap). From each method's conduction edge, 27 two-electron levels of added O, and of N, F or Cl in an O's place, lay on average 0.60 eV higher in r²SCAN than in the RPA with G₀W₀'s edge, and 0.42 higher in HSE06 (20 and 14% of G₀W₀'s gap). DD-PBE0's and HISS's differed from the RPA's by 2 and 4% of it (root mean squares).", "lab_check": "No energy or level of this defect in an amorphous film was compared with a measurement, so those and their trends with composition are unchecked. We found no sound measured energy of a peroxide of In, Ga or Zn. In crystals, the enthalpies of making Li₂O₂, SrO₂ and BaO₂ from their metals' oxides and O₂ were compared with measured ones, at 298 K and with r²SCAN's harmonic modes. HSE06's were too high by 0.29 eV for each added O (a root mean square; 49% of their size), which misses our bar of 0.2 eV, DD-PBE0's by 49%, HISS's by 41% and r²SCAN's by 27%. HSE06's changes between metals were off by 17% of the measured changes, within our bar of 50%. HSE06's gap of amorphous InGaZnO₄ is 21% under measured ones, and DD-PBE0's and HISS's are 8 to 9% over.", "cell": {"atoms": "In18 Zn54 O81", "side_Å": 12.36, "film's_density_g/cm³": 6.03}, "site": "cell 4, site 100, an O that was chosen at random, apart from its cell's others", "cell's_gap_eV": {"r²SCAN": 1.01, "HSE06": 2.14, "DD-PBE0": 2.85, "HISS": 3.04, "HSE06, relaxed": 2.18}, "calculated_static_permittivity_in_the_correction": 13.3, "charges": [{"charge": "0", "starting_structures": "42", "it_is": "a peroxide ion", "bonds": ["O–O at 1.464 Å"], "its_anions": [{"atom": "O", "its_metals_(and_how_many_O_each_has)": "Zn at 2.01 Å (4 O), Zn at 2.09 Å (4 O), In at 2.21 Å (6 O)", "Bader_charge_e": -0.73}, {"atom": "O", "its_metals_(and_how_many_O_each_has)": "Zn at 1.97 Å (4 O), In at 2.15 Å (6 O)", "Bader_charge_e": -0.67}], "from_the_chosen_site_Å": 3.21, "film's_change": {"furthest_move": "Zn by 0.92 Å", "move_over_0.5_Å": "3 Zn, 1 In and 1 O", "bonds_broken": "1 In–O and 5 Zn–O", "bonds_made": "1 In–O and 3 Zn–O"}, "atoms_within_3.5_Å_xyz": "O 0.06 -0.72 0.11; O -0.06 0.72 -0.11; Zn 1.35 1.39 -1.30; In -1.76 1.47 0.97; Zn -0.42 -1.47 2.01; Zn -0.93 -2.24 -0.75; In 2.01 -1.76 -0.06; O 2.08 -0.35 -1.90; O -3.00 -0.05 0.03; O -1.25 0.05 2.82; O 1.42 -2.03 2.15; O -1.68 -2.62 1.05; O 0.71 -3.10 -1.34", "its_own_atoms'_wavenumbers_cm⁻¹": [904, 550, 403, 344, 320, 97], "formation_energy_eV": {"r²SCAN": 0.58, "HSE06": 0.74, "DD-PBE0": 0.73, "HISS": 0.55, "HSE06, relaxed": 0.72}, "to_add_for_a_free_energy_eV": {"against": "0.2 bar of O₂"}}, {"charge": "−1", "starting_structures": "18, of which 9 trapped their charge on other atoms", "its_anions": [{"atom": "O", "its_metals_(and_how_many_O_each_has)": "Zn at 1.93 Å (5 O), Zn at 2.04 Å (5 O), In at 2.24 Å (6 O), In at 2.25 Å (6 O)", "Bader_charge_e": -1.14, "spin": 0.27}], "atoms_with_at_least_0.1_of_the_hole's_spin": [{"atom": "O", "its_metals_(and_how_many_O_each_has)": "Zn at 1.98 Å (4 O), Zn at 2.09 Å (5 O), In at 2.34 Å (6 O)", "Bader_charge_e": -0.97, "spin": 0.56, "is_the_defect's_own_atom": false}, {"atom": "O", "its_metals_(and_how_many_O_each_has)": "Zn at 1.93 Å (5 O), Zn at 2.04 Å (5 O), In at 2.24 Å (6 O), In at 2.25 Å (6 O)", "Bader_charge_e": -1.14, "spin": 0.27, "from_the_first_Å": 2.45, "is_the_defect's_own_atom": true}], "from_the_chosen_site_Å": 5.88, "film's_change": {"furthest_move": "O by 1.40 Å", "move_over_0.5_Å": "1 O and 1 Zn", "bonds_broken": "1 In–O and 2 Zn–O", "bonds_made": "1 In–O and 1 Zn–O"}, "atoms_within_3.5_Å_xyz": "O 0.00 0.00 0.00; Zn -1.14 1.55 -0.15; Zn 0.22 -1.56 1.30; In 2.20 -0.02 -0.41; In -0.82 -1.05 -1.80; O -2.08 0.31 1.25; O 1.34 -1.33 -1.88; O -1.00 1.06 -2.27; O -0.53 -2.71 -0.23; O 2.16 -1.87 0.68; O 0.28 -0.42 2.92; O 2.55 0.99 1.46; O -0.18 3.27 0.45; Zn 1.75 2.72 0.87; O 2.48 2.07 -1.00; Zn 1.44 -3.01 -0.78; Zn -3.34 -0.81 0.21", "formation_energy_eV": {"r²SCAN": 0.43, "HSE06": 0.8, "DD-PBE0": 0.48, "HISS": 0.44, "HSE06, relaxed": 0.74}, "of_which_the_images'_correction_in_r²SCAN_eV": 0.11, "the_hole_as_it_relaxed_in_HSE06_directly,_with_that_method's_lengths_and_spins": {"its_anions": [{"atom": "O", "its_metals_(and_how_many_O_each_has)": "Zn at 2.08 Å (4 O), In at 2.14 Å (6 O)", "spin": 0.77}], "atoms_with_at_least_0.1_of_the_hole's_spin": [{"atom": "O", "its_metals_(and_how_many_O_each_has)": "Zn at 2.08 Å (4 O), In at 2.14 Å (6 O)", "spin": 0.77, "is_the_defect's_own_atom": true}, {"atom": "O", "its_metals_(and_how_many_O_each_has)": "Zn at 2.00 Å (4 O), In at 2.18 Å (6 O), In at 2.21 Å (5 O), In at 2.22 Å (6 O)", "spin": 0.13, "from_the_first_Å": 2.37, "is_the_defect's_own_atom": false}], "from_the_chosen_site_Å": 6.05, "from_the_other_charges'_forms_Å": {"0": 7.5, "−2": 0.8}, "film's_change": {"furthest_move": "Zn by 0.54 Å", "move_over_0.5_Å": "1 Zn", "bonds_broken": "1 Zn–O"}, "formation_energy_eV": {"HSE06, relaxed": 0.68}}}, {"charge": "−2", "starting_structures": "39", "it_is": "an oxide ion", "its_anions": [{"atom": "O", "its_metals_(and_how_many_O_each_has)": "Zn at 1.95 Å (4 O), Zn at 1.98 Å (4 O), In at 2.16 Å (6 O)", "Bader_charge_e": -1.3}], "from_the_chosen_site_Å": 5.96, "film's_change": {"furthest_move": "O by 1.49 Å", "move_over_0.5_Å": "1 O and 2 Zn", "bonds_broken": "3 Zn–O", "bonds_made": "1 In–O and 2 Zn–O"}, "atoms_within_3.5_Å_xyz": "O 0.00 0.00 0.00; Zn -1.01 -1.15 -1.21; Zn 1.06 1.10 -1.26; In 0.65 -0.12 2.06; Zn -2.29 -0.63 1.19; O 2.35 -0.26 -1.56; O -1.56 -2.42 0.27; O -2.79 -0.19 -0.81; O -1.37 0.51 2.55; O -0.58 2.05 -2.02; O 2.57 -0.75 1.44; Zn 2.47 -1.76 -0.24; O 1.14 1.99 2.39; In -2.60 1.90 -1.23", "its_own_atoms'_wavenumbers_cm⁻¹": [502, 445, 229], "formation_energy_eV": {"r²SCAN": -0.14, "HSE06": -0.17, "DD-PBE0": -0.8, "HISS": -1.03, "HSE06, relaxed": -0.22}, "of_which_the_images'_correction_in_r²SCAN_eV": 0.42, "to_add_for_a_free_energy_eV": {"against": "0.2 bar of O₂", "100 °C": 0.37}}], "between_the_charges'_forms_in_r²SCAN_Å": {"0 and −1": 9.1, "0 and −2": 8.2, "−1 and −2": 2.8}, "levels_from_the_conduction_edge_eV": {"(0/−2)": {"r²SCAN": -0.36, "HSE06": -0.45, "DD-PBE0": -0.76, "HISS": -0.79, "HSE06, relaxed": -0.47}, "(0/−1)": {"r²SCAN": -0.15, "HSE06": 0.07, "DD-PBE0": -0.24, "HISS": -0.11, "HSE06, relaxed": -0.04}, "(−1/−2)": {"r²SCAN": -0.57, "HSE06": -0.97, "DD-PBE0": -1.29, "HISS": -1.47, "HSE06, relaxed": -0.9}}, "those_levels_over_the_valence_edge_eV": {"(0/−2)": {"r²SCAN": 0.65, "HSE06": 1.69, "DD-PBE0": 2.08, "HISS": 2.25, "HSE06, relaxed": 1.71}, "(0/−1)": {"r²SCAN": 0.87, "HSE06": 2.21, "DD-PBE0": 2.61, "HISS": 2.92, "HSE06, relaxed": 2.15}, "(−1/−2)": {"r²SCAN": 0.44, "HSE06": 1.17, "DD-PBE0": 1.56, "HISS": 1.57, "HSE06, relaxed": 1.28}}, "correlation_energy_U,_the_second_electron's_level_less_the_first's_eV": {"r²SCAN": -0.42, "HSE06": -1.03, "DD-PBE0": -1.05, "HISS": -1.35, "HSE06, relaxed": -0.87}, "stablest_of_these_charges_at_the_conduction_edge,_before_any_hop": {"r²SCAN": "−2", "HSE06": "−2", "DD-PBE0": "−2", "HISS": "−2", "HSE06, relaxed": "−2"}, "those_methods_agree_on_it": true, "notes": ["At charge −2, this is the form into which it settled while its hops were searched, 0.32 eV under the first search's lowest in r²SCAN.", "At charge 0, this is the form into which it settled while its hops were searched, 0.15 eV under the first search's lowest in r²SCAN."], "note_on_the_runs": "A run of rough relaxations has up to four, with the time of all and the steps of the longest.", "run_times": ["rough r²SCAN relaxations of a search, in our DFT code, 46 runs (153 to 154 atoms): 99 to 1,107 s each on 4 vCPUs (AMD EPYC, Intel Xeon).", "relaxations with a learned potential, and not DFT, 2 runs (154 atoms): 5 to 6 s each on one shared H100.", "r²SCAN relaxation and single point, in our DFT code, 6 runs (154 atoms): 159 to 465 s each on 8 vCPUs (AMD EPYC, Intel Xeon).", "single points in HSE06, DD-PBE0, HISS, with the search for lower states, in our DFT code, 6 runs (154 atoms): 36 to 128 s each on one H100.", "HSE06 relaxation and single point, in our DFT code, 8 runs (154 atoms): 19 to 65 s each on one H100.", "r²SCAN force constants by finite differences, in our DFT code, 5 runs (153 to 154 atoms): 129 to 352 s each on 8 vCPUs (AMD EPYC, Intel Xeon).", "the molecule O₂ in each method, in our DFT code (2 atoms): 72 s on one H200.", "rough r²SCAN relaxations of a search, in our DFT code (153 atoms): 7 s on one H200.", "r²SCAN relaxation and single point, in our DFT code (153 atoms): 16 s on one H200.", "single points in HSE06, DD-PBE0, HISS, with the search for lower states, in our DFT code (153 atoms): 40 s on one H200.", "HSE06 relaxation and single point, in our DFT code (153 atoms): 24 s on one H200.", "single points in r²SCAN, HSE06, DD-PBE0, HISS, with the search for lower states, in our DFT code (153 atoms): 109 s on one H200.", "single points in HSE06, with the search for lower states, in our DFT code (153 atoms): 31 s on one H200."]}